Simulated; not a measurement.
{"formula": "C8H18N2NiS2", "space_group": "Pc", "property": "relaxed structure and formation energy", "method": {"name": "r²SCAN+rVV10", "program": "dft", "known_error": "On molecular and organic crystals with hydrogen in our tests, none with a Hubbard U, it put 14 formation energies 0.1 eV per atom below their measured enthalpies, and made volumes 5% too small, on average. Its competing phases and elements may have used any of our builds. Put on one zero, their energies agreed within 0.13 meV per atom in nine of ten, but about one magnetic run in fifty ended in another state."}, "notes": ["The hull is built from a list of measured and predicted phases of these elements, in the same method. Most of those were relaxed by a learned potential and then loosely by DFT, which in a few left the potential's cell as it was.", "In our tests the cohesive energies of 22 transition metals missed by 0.4 eV per atom on average, and a compound carries its elements' errors in proportion.", "The formation energy leaves out zero-point energy, which matters with so much hydrogen.", "The cohesive energy is relative to free atoms, and not to free molecules.", "An organic compound can lie far above the hull and still keep, since its bonds change only over high barriers.", "The groups are judged by their atoms' distances, and leave out bonds to metals.", "A label such as N1 counts that element's sites, in the structure's order.", "Our list of phases has no other structure of this formula, so none was compared."], "caution": "Some of these results are doubtful; see the notes after them.", "structure": {"cell": {"a": 8.555, "b": 9.106, "c": 7.562, "beta": 113.86}, "sites": [["N", "2a", 0, 0.2301, 0], ["N", "2a", 0.3355, 0.2296, 0.2364], ["H", "2a", 0.0114, -0.0029, 0.0222], ["H", "2a", 0.055, 0.3618, 0.2455], ["H", "2a", 0.2066, 0.0506, 0.2919], ["H", "2a", 0.2645, 0.1883, 0.4724], ["H", "2a", 0.2913, 0.4505, 0.2937], ["H", "2a", 0.4262, 0.0206, 0.2153], ["H", "2a", 0.4658, 0.3634, 0.4819], ["H", "2a", 0.4821, 0.4222, 0.2637], ["H", "2a", 0.5554, 0.1168, 0.427], ["H", "2a", 0.6659, 0.0933, 0.1527], ["H", "2a", 0.6737, 0.2714, 0.247], ["H", "2a", 0.7556, 0.3317, 0.9056], ["H", "2a", 0.7652, 0.2469, 0.6044], ["H", "2a", 0.7891, 0.4383, 0.6045], ["H", "2a", 0.8019, 0.074, 0.941], ["H", "2a", 0.9119, 0.0672, 0.7846], ["H", "2a", 0.9354, 0.4504, 0.9503], ["H", "2a", 0.9462, 0.1982, 0.2501], ["Ni", "2a", 0.2089, 0.2541, 0.9608], ["C", "2a", 0.0456, 0.2447, 0.211], ["C", "2a", 0.2157, 0.1694, 0.3161], ["C", "2a", 0.398, 0.3753, 0.3247], ["C", "2a", 0.4801, 0.1282, 0.2702], ["C", "2a", 0.5871, 0.1833, 0.1664], ["C", "2a", 0.85, 0.3374, 0.6788], ["C", "2a", 0.8767, 0.3455, 0.8884], ["C", "2a", 0.9271, 0.0829, 0.9332], ["S", "2a", 0.058, 0.3137, 0.6648], ["S", "2a", 0.4458, 0.2486, 0.9241]], "relaxed_in": "r²SCAN+rVV10", "before_relaxation": {"source": "a measured one from the Crystallography Open Database", "space_group": "Pc", "cell": {"a": 8.715, "b": 9.285, "c": 7.789, "beta": 113.52}, "sites": [["N", "2a", 0, 0.2335, 0], ["N", "2a", 0.3294, 0.2389, 0.2226], ["H", "2a", 0.0121, 0.0165, 0.0231], ["H", "2a", 0.0548, 0.3577, 0.2346], ["H", "2a", 0.2063, 0.0803, 0.2959], ["H", "2a", 0.2609, 0.2082, 0.4407], ["H", "2a", 0.3005, 0.4502, 0.2697], ["H", "2a", 0.4321, 0.0422, 0.2243], ["H", "2a", 0.4539, 0.3797, 0.4313], ["H", "2a", 0.4659, 0.42, 0.2416], ["H", "2a", 0.5444, 0.1398, 0.392], ["H", "2a", 0.6445, 0.1045, 0.1443], ["H", "2a", 0.6469, 0.2641, 0.2125], ["H", "2a", 0.7723, 0.3274, 0.9004], ["H", "2a", 0.777, 0.2499, 0.629], ["H", "2a", 0.797, 0.4176, 0.6205], ["H", "2a", 0.831, 0.0765, 0.9721], ["H", "2a", 0.9047, 0.0688, 0.8187], ["H", "2a", 0.9182, 0.4377, 0.934], ["H", "2a", 0.9645, 0.2128, 0.2436], ["Ni", "2a", 0.203, 0.2527, 0.9556], ["C", "2a", 0.0477, 0.2557, 0.2058], ["C", "2a", 0.2169, 0.1841, 0.3086], ["C", "2a", 0.3931, 0.3853, 0.2981], ["C", "2a", 0.4734, 0.1395, 0.2592], ["C", "2a", 0.5746, 0.184, 0.1501], ["C", "2a", 0.8503, 0.3306, 0.6862], ["C", "2a", 0.8776, 0.3421, 0.8879], ["C", "2a", 0.9308, 0.0857, 0.9489], ["S", "2a", 0.0512, 0.3048, 0.6659], ["S", "2a", 0.4336, 0.2376, 0.9117]]}}, "values": {"formation_energy_eV_per_atom": -0.135, "energy_above_hull_meV_per_atom": 135, "cohesive_energy_eV_per_atom": 4.15, "band_gap_eV": 1.8, "gap_is_direct": false, "least_direct_gap_eV": 1.82, "density_g_per_cm3": 1.63, "volume_Å3_per_atom": 8.69, "magnetic_order": "none", "covalent_groups_of_non_metals_per_formula_unit": {"C8H18N2S2": 1}, "dimensions_of_bonding": 0, "is_polar": true, "nearest_neighbours_Å": {"H–C": 1.09, "N–C": 1.48, "C–S": 1.84, "N–Ni": 1.93}, "neighbours": {"N1 and N2": "3 C at 1.48 to 1.49 Å and 1 Ni at 1.93 to 1.94 Å", "H1, H2, H3, H4, H5, H6, H7, H8, H9, H10, H11, H12, H13, H14, H15, H16, H17 and H18": "1 C at 1.09 to 1.10 Å", "Ni": "2 N at 1.93 and 1.94 Å (88° apart) and 2 S at 2.15 Å [NiN₂S₂ square]", "C1, C2, C4 and C7": "2 H at 1.09 to 1.10 Å (107 to 110° apart), 1 N at 1.48 to 1.49 Å and 1 C at 1.51 Å (N–C–C 107 to 110°)", "C3 and C8": "3 H at 1.09 to 1.10 Å and 1 N at 1.48 Å", "C5 and C6": "2 H at 1.09 Å (107° apart), 1 C at 1.51 Å and 1 S at 1.84 Å (C–C–S 109°)", "S1 and S2": "1 C at 1.84 Å and 1 Ni at 2.15 Å (C–S–Ni 99°)"}, "lowest_mixture_of_other_formulas": [{"formula": "CH4", "space_group": "I-43m", "share_of_atoms": 0.403, "formation_energy_eV_per_atom": -0.258, "structure_is_from": "the Materials Project"}, {"formula": "(NH4)2S", "space_group": "Fm-3m", "share_of_atoms": 0.355, "formation_energy_eV_per_atom": -0.377, "structure_is_from": "OQMD"}, {"formula": "C", "share_of_atoms": 0.177}, {"formula": "NiS", "space_group": "P6_3/mmc", "share_of_atoms": 0.065, "formation_energy_eV_per_atom": -0.506}], "energy_above_that_mixture_meV_per_atom": 135}, "measured": ["Measured at an unlisted temperature: a = 8.715 Å, b = 9.285 Å, c = 7.789 Å and β = 113.52° (Hosler et al., Dalton transactions, 2012; COD 7017534). The relaxed volume is 6.8% smaller. In the measured cell, the relaxed fractional coordinates put every atom but H within 0.19 Å of its measured place, and every H within 0.37 Å. A measured place of H is often rough, above all where it was found with X-rays, which hardly see H and put it too near the atom that it is bonded to."], "notes_on_the_results": {"notes": ["DFT reaches this structure both by itself and after a learned potential has taken the relaxation's first steps. No distortion of lower symmetry was looked for, except any that an order of spins or orbitals brings, so the crystal may be unstable against one.", "Its volume ends 7% smaller than in the measured structure from which it began. The calculation leaves out thermal and zero-point expansion.", "The strongest bonds, judged by their lengths, form separate NiC₈N₂H₁₈S₂ groups, and the shortest contact between those is H–H at 2.12 Å. Between atoms other than H it is C–S at 3.45 Å.", "The formation energy is relative to N₂ molecules, H₂ molecules, ferromagnetic fcc Ni, graphite and orthorhombic S₈.", "No moments survive from a start with parallel spins.", "The band gap is indirect, from the zone-boundary point k = (0.5, 0.5, 0) to a point near k = (0.32, 0.5, −0.11). At their nearest, the two edges' k-points lie 0.21 Å⁻¹ apart. The least direct gap lies at a point near k = (0.38, 0.48, −0.09). Here k is in the reciprocal axes of the conventional cell.", "In our tests on crystals of molecules, so narrow a gap in r²SCAN+rVV10 was typically 40 to 50% narrower than HSE06's."]}, "run_times": {"relaxation_and_ground_state": ["The learned potential PET-OMat, first guess at the structure, which DFT may not use (62 atoms): 37 s on 4 vCPUs (AMD EPYC).", "r²SCAN+rVV10 single point, 2 runs (62 atoms, 20 k-points, spin-polarised): 19 s each on 16 vCPUs (AMD EPYC).", "r²SCAN+rVV10 relaxation, 4 runs (62 atoms): from 13 s (16 k-points, 5 steps) to 28 s (72 k-points, 2 steps) on 16 vCPUs (AMD EPYC), summing to 87 s.", "r²SCAN+rVV10 single point with band energies, 2 runs (62 atoms, 20 k-points): 33 s (bands at 72 k-points) and 39 s (bands at 79 k-points) on 16 vCPUs (AMD EPYC).", "Together these used 55 vCPU-minutes."]}}